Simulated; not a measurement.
{"formula": "RbYO2", "space_group": "R-3m", "property": "band gap", "method": {"name": "HSE06, without phonons or spin–orbit coupling, but for the values that name the coupling", "program": "dft"}, "notes": ["HSE06's band edges were sought on its k-mesh, at points where the ground state's bands lie at or near their edges, and where its own levels pointed to a narrower gap. So a place that symmetry doesn't fix is usually taken from those bands, and is only rough.", "Coordinates of k are in the reciprocal axes of the conventional cell."], "structure": {"cell": {"a": 3.482, "c": 19.517}, "sites": [["Rb", "3a", 0, 0, 0], ["Y", "3b", 0, 0, 0.5], ["O", "6c", 0, 0, 0.2253]], "relaxed_in": "r²SCAN", "starting_structure": "a calculated one from the Materials Project"}, "values": {"band_gap_eV": 5.16, "gap_type": "indirect", "valence_top_at": "near k = (0.27, 0, 1.06)", "conduction_bottom_at": "zone-boundary point k = (0, 0.5, 1)", "least_direct_gap_eV": 5.34, "least_direct_gap_at": "zone-boundary point k = (0, 0.5, 1)", "band_gap_with_spin_orbit_eV": 5.14}, "ground_state": {"method": "r²SCAN", "program": "dft", "energy_above_hull_meV_per_atom": 0, "band_gap_eV": 4.15, "magnetic_order": "none"}, "notes_on_the_results": {"notes": ["The gap with spin–orbit coupling is HSE06's, less the 0.02 eV that the coupling takes from the gap in r²SCAN on this structure."], "on_the_method": {"known_error": "In our tests on crystals other than halides to which it gave 4 to 6 eV, HSE06 missed 14 measured band gaps by 0.4 eV on average, nearly always too narrow, and 28 edges of absorption by as much, either way."}}, "run_times": {"this_property": ["HSE06 single point with band energies (4 atoms, 81 k-points, bands at 4 k-points): 6 s on 16 vCPUs (AMD EPYC).", "r²SCAN+SOC single point with band energies (4 atoms, 196 k-points, with a search for the band edges over many further k-points): 11 s on 4 vCPUs (AMD EPYC).", "Together these used 2.3 vCPU-minutes.", "Of these, the runs added for a study of the band edges with spin–orbit coupling (methods run: r²SCAN+SOC) used 44 vCPU-seconds.", "A calculation may also rest on runs that weren't added for it."]}}